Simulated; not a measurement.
{"material": "R-3m Pt₃Te₄(0001) on Pmmn Cu₃Sn(001)", "family": "joints between two conductors", "design": {"substrate": "Cu3Sn", "film": "Pt3Te4", "fit": 1}, "method": "One abrupt interface between two stoichiometric slabs in vacuum, at 0 K, with the film strained to the substrate. Indices are on the axes of each space group's standard setting. Each crystal was relaxed beforehand in r²SCAN+rVV10 in VASP. The learned potential PET-MAD ranked its faces and endings, and with D3 chose the arrangement, and but for magnetic metals and some other magnets set the film's thinning and inner displacements and each slab's far face, which DFT holds as they are. r²SCAN+rVV10 in our DFT code (PAW, 480 eV, dipole correction) relaxed up to 6 Å on each side of the interface, and the same atoms of each slab alone, for up to three pairs of endings. The values are those of the pair with the highest work of separation less the cost of its two cuts, which is the potential's less what the bare slabs gain in DFT.", "check_against_measurements": {"summary": "The works were compared with published values for 30 pairs. The 6 pairs of solid elements, whose values rest on estimated surface energies, were 0.27 J/m² off (root mean square), but the 24 of a metal on a carbide, nitride or boride, mostly measured as liquid drops and then raised by 28% (the median by which the solid metals' calculated surface energies exceed their liquids' measured surface tensions), were 1.3 J/m² too high on average, and their differences hardly beat predicting none (1.15 against 1.26 J/m²). The work functions of 41 faces, nearly all of elements, were 0.31 eV off, and 0.11 eV too low on average. Works between other compounds, and the distance, are unchecked. About a fifth of the library was added after this comparison: most of its magnets, ordered alloys and semimetals, every crystal of over 24 atoms, and those with Pr, Nd or a noble gas.", "properties": {"work of separation": {"bar": "missed, with an error in a change of 1.18 J/m², against a bar of 0.45 and 1.44 for predicting no change", "least_change_taken_as_resolved": "1.45 J/m²"}, "contact potential": {"bar": "missed, with an error in a change of 0.41 eV, against a bar of 0.30 and 0.82 for predicting no change", "least_change_taken_as_resolved": "0.45 eV"}}}, "warnings": ["Nothing tests how far the two crystals would react in time, or whether this interface could be grown. Other faces, endings or oxygen contents can give very different values."], "substrate": {"formula": "Cu3Sn", "space_group": "Pmmn", "lattice_lengths_A": [4.282, 5.459, 4.757], "face": "(001)", "cells_in_the_ending": 1, "outer_planes_before_relaxing": "CuSn, Cu₂ at 0.9 Å, Cu₂ at 2.4 Å", "on_the_relaxed_bare_face": "each element's outermost atom lies at a depth of 0.0 Å for Sn and 0.4 Å for Cu", "bare_work_function_eV": 4.6}, "film": {"formula": "Pt3Te4", "space_group": "R-3m", "lattice_lengths_A": [3.997, 3.997, 36.232], "face": "(0001)", "cells_in_the_ending": 1, "outer_planes_before_relaxing": "Te, Pt at 1.2 Å, Pt at 2.7 Å", "on_the_relaxed_bare_face": "each element's outermost atom lies at a depth of 0.0 Å for Te and 1.3 Å for Pt", "note": "The lattice lengths are the unstrained crystal's, and the bare levels the strained film's.", "bare_work_function_eV": 4.75}, "fit": "7 cells of Pt₃Te₄(0001) on 4 of Cu₃Sn(001), with [10-10] along [110], in 93.5 Å² and 145 atoms; the film is strained by +0.3% and −3.8% in the plane and +3.1% along its normal", "values": {"work_of_separation_J_per_m2": 0.75, "shortest_distance_across_A": 2.76, "contact_potential_eV": 0.15}, "standard_errors": {}, "definitions": {"work_of_separation_J_per_m2": "The energy to part the interface into two relaxed slabs, with the film still strained.", "shortest_distance_across_A": "The shortest distance between an atom of the substrate and one of the film.", "contact_potential_eV": "The film's work function less the substrate's, on the bare faces that join."}, "search": ["the learned potential PET-MAD, with D3's dispersion, relaxed 32 placings of 2 pairs of endings, and has a work of separation of 0.90 J/m² for this one", "Cu₃Sn ends, before relaxing and in one cell of its face, in CuSn, Cu₂ at 0.9 Å, Cu₂ at 2.4 Å", "Pt₃Te₄ ends, before relaxing and in one cell of its face, in Te, Pt at 1.2 Å, Pt at 2.7 Å"], "other_endings": ["in the same DFT with Pt₃Te₄ ending in Te, Pt at 1.4 Å, Te at 2.8 Å, which ranks 0.15 J/m² behind: contact potential +0.05 eV and work of separation 0.61 J/m², with a bare work function of 4.66 eV for Pt₃Te₄ and Te–Cu nearest across (its joined cell's furthest atom, of Te, moved 0.18 Å)"], "bonding": "shortest distance across 2.76 Å (Te–Cu, the film's atom first); contacts within 1.17 times their covalent radii and 0.7 Å of both atoms' shortest: Te–Cu 4.3 per nm² at 2.76–3.02 Å, Te–Sn 4.3 per nm² at 2.84–3.19 Å", "structure": {"cell_A": [[4.282, 5.459, 0.0], [-8.564, 10.919, 0.0], [0.0, 0.0, 38.4]], "symbols": "Sn Cu Cu Cu Cu Cu Cu Sn Sn Cu Cu Cu Cu Cu Cu Sn Sn Cu Cu Cu Cu Cu Cu Sn Sn Cu Cu Cu Cu Cu Cu Sn Sn Cu Cu Cu Cu Cu Cu Sn Sn Cu Cu Cu Cu Cu Cu Sn Sn Cu Cu Cu Cu Cu Cu Sn Sn Cu Cu Cu Cu Cu Cu Sn Sn Cu Cu Cu Cu Cu Cu Sn Sn Cu Cu Cu Cu Cu Cu Sn Sn Cu Cu Cu Cu Cu Cu Sn Sn Cu Cu Cu Cu Cu Cu Sn Te Pt Te Te Pt Pt Te Te Pt Te Te Pt Pt Te Te Pt Te Te Pt Pt Te Te Pt Te Te Pt Pt Te Te Pt Te Te Pt Pt Te Te Pt Te Te Pt Pt Te Te Pt Te Te Pt Pt Te", "substrate_atoms": 96, "positions_from_the_learned_potential_A": [[-2.14, 5.46, 6.76], [-2.14, 8.19, 7.16], [-4.28, 9.53, 7.69], [-4.28, 6.85, 7.68], [-2.14, 9.61, 9.21], [-2.14, 6.77, 9.21], [-0.0, 10.92, 9.83], [-4.28, 8.19, 10.06], [-2.14, 5.46, 11.57], [-2.14, 8.19, 11.75], [-4.28, 9.54, 12.44], [-4.28, 6.84, 12.44], [-2.14, 9.57, 13.93], [-2.14, 6.81, 13.93], [-4.28, 5.47, 14.62], [-4.29, 8.2, 14.77], [-2.13, 5.45, 16.28], [-2.14, 8.21, 16.47], [-4.27, 9.6, 17.12], [-4.27, 6.84, 17.11], [-2.12, 9.61, 18.65], [-2.13, 6.78, 18.61], [-4.24, 5.48, 19.27], [-4.29, 8.21, 19.4], [-2.14, 10.92, 6.76], [-2.14, 13.65, 7.16], [-4.28, 14.99, 7.69], [-4.28, 12.31, 7.68], [-6.42, 9.61, 9.21], [-2.14, 12.23, 9.21], [-4.28, 10.92, 9.83], [-4.28, 13.65, 10.06], [-2.14, 10.92, 11.57], [-6.42, 8.19, 11.75], [-4.28, 15.0, 12.44], [-4.28, 12.3, 12.44], [-6.42, 9.57, 13.93], [-2.14, 12.27, 13.93], [-4.28, 10.92, 14.61], [-4.28, 13.65, 14.8], [-2.15, 10.95, 16.29], [-6.41, 8.22, 16.54], [-4.27, 15.0, 17.19], [-4.3, 12.29, 17.19], [-6.42, 9.65, 18.72], [-2.13, 12.26, 18.66], [-4.19, 10.92, 19.37], [-4.3, 13.65, 19.51], [-6.42, 10.92, 6.76], [-6.42, 13.65, 7.16], [-0.0, 4.07, 7.69], [0.0, 1.39, 7.68], [2.14, 4.15, 9.21], [-6.42, 12.23, 9.21], [4.28, 5.46, 9.83], [0.0, 2.73, 10.06], [-6.42, 10.92, 11.57], [2.14, 2.73, 11.75], [0.0, 4.08, 12.44], [-0.0, 1.38, 12.44], [2.14, 4.11, 13.93], [-6.42, 12.27, 13.93], [4.28, 5.46, 14.61], [0.01, 2.72, 14.78], [-6.43, 10.92, 16.29], [-6.42, 13.62, 16.52], [-0.01, 4.05, 17.14], [-0.01, 1.33, 17.14], [2.12, 4.13, 18.64], [-6.42, 12.17, 18.7], [4.17, 5.45, 19.34], [0.03, 2.69, 19.44], [2.14, 5.46, 6.76], [2.14, 8.19, 7.16], [-0.0, 9.53, 7.69], [0.0, 6.85, 7.68], [-2.14, 4.15, 9.21], [2.14, 6.77, 9.21], [-0.0, 5.46, 9.83], [0.0, 8.19, 10.06], [2.14, 5.46, 11.57], [2.14, 8.19, 11.75], [0.0, 9.54, 12.44], [0.0, 6.84, 12.44], [-2.14, 4.11, 13.93], [2.14, 6.81, 13.93], [0.01, 5.45, 14.6], [-0.0, 8.19, 14.77], [2.15, 5.43, 16.29], [2.14, 8.17, 16.46], [-0.01, 9.59, 17.09], [0.01, 6.79, 17.09], [-2.16, 4.1, 18.63], [2.11, 6.79, 18.66], [-0.05, 5.43, 19.28], [-0.02, 8.19, 19.36], [-6.1, 13.13, 31.64], [0.21, 2.44, 30.19], [1.62, 4.23, 28.77], [-6.12, 13.02, 25.98], [0.22, 2.34, 24.67], [-7.59, 11.11, 23.22], [-6.18, 12.91, 21.95], [3.08, 6.12, 31.64], [0.82, 6.34, 30.19], [-2.05, 2.67, 28.77], [3.06, 6.04, 25.95], [0.8, 6.24, 24.68], [1.62, 4.14, 23.19], [3.04, 5.88, 21.83], [0.02, 8.46, 31.64], [-2.24, 8.68, 30.19], [-0.82, 10.47, 28.77], [-0.03, 8.31, 26.04], [-2.31, 8.54, 24.77], [-1.53, 6.42, 23.29], [-0.08, 8.22, 22.19], [-0.59, 4.56, 31.64], [-2.85, 4.78, 30.19], [-1.44, 6.57, 28.77], [-0.63, 4.46, 25.94], [-2.93, 4.62, 24.72], [2.26, 8.02, 23.19], [-0.62, 4.41, 21.88], [-3.04, 10.79, 31.64], [-5.3, 11.02, 30.19], [-3.88, 12.81, 28.77], [-3.1, 10.67, 26.02], [-5.35, 10.87, 24.71], [-4.53, 8.75, 23.25], [-3.21, 10.58, 21.91], [-3.65, 6.9, 31.64], [-1.63, 12.58, 30.19], [-4.49, 8.91, 28.77], [-3.71, 6.75, 26.02], [-1.69, 12.47, 24.75], [-0.96, 10.37, 23.27], [-3.76, 6.57, 21.94], [-6.71, 9.24, 31.64], [-4.69, 14.92, 30.19], [-7.55, 11.25, 28.77], [-6.77, 9.14, 26.03], [-4.73, 14.81, 24.7], [-3.94, 12.68, 23.27], [-6.79, 8.99, 21.98]], "relaxed_positions_A": [[-2.14, 5.46, 6.76], [-2.14, 8.19, 7.16], [-4.28, 9.53, 7.69], [-4.28, 6.85, 7.68], [-2.14, 9.61, 9.21], [-2.14, 6.77, 9.21], [-0.0, 10.92, 9.83], [-4.28, 8.19, 10.06], [-2.14, 5.46, 11.57], [-2.14, 8.19, 11.75], [-4.28, 9.54, 12.44], [-4.28, 6.84, 12.44], [-2.14, 9.57, 13.93], [-2.14, 6.81, 13.93], [-4.28, 5.47, 14.59], [-4.3, 8.2, 14.8], [-2.14, 5.45, 16.3], [-2.15, 8.2, 16.46], [-4.27, 9.61, 17.17], [-4.27, 6.84, 17.14], [-2.12, 9.57, 18.66], [-2.13, 6.81, 18.62], [-4.24, 5.46, 19.27], [-4.29, 8.18, 19.45], [-2.14, 10.92, 6.76], [-2.14, 13.65, 7.16], [-4.28, 14.99, 7.69], [-4.28, 12.31, 7.68], [-6.42, 9.61, 9.21], [-2.14, 12.23, 9.21], [-4.28, 10.92, 9.83], [-4.28, 13.65, 10.06], [-2.14, 10.92, 11.57], [-6.42, 8.19, 11.75], [-4.28, 15.0, 12.44], [-4.28, 12.3, 12.44], [-6.42, 9.57, 13.93], [-2.14, 12.27, 13.93], [-4.28, 10.92, 14.58], [-4.28, 13.65, 14.84], [-2.14, 10.94, 16.31], [-6.42, 8.22, 16.58], [-4.26, 15.01, 17.24], [-4.29, 12.28, 17.27], [-6.41, 9.65, 18.74], [-2.13, 12.24, 18.69], [-4.19, 10.9, 19.44], [-4.29, 13.67, 19.58], [-6.42, 10.92, 6.76], [-6.42, 13.65, 7.16], [0.0, 4.07, 7.69], [0.0, 1.39, 7.68], [2.14, 4.15, 9.21], [-6.42, 12.23, 9.21], [4.28, 5.46, 9.83], [0.0, 2.73, 10.06], [-6.42, 10.92, 11.57], [2.14, 2.73, 11.75], [0.0, 4.08, 12.44], [0.0, 1.38, 12.44], [2.14, 4.11, 13.93], [-6.42, 12.27, 13.93], [4.28, 5.46, 14.59], [0.01, 2.72, 14.81], [-6.42, 10.92, 16.3], [-6.41, 13.61, 16.57], [-0.01, 4.07, 17.16], [-0.01, 1.32, 17.17], [2.13, 4.15, 18.65], [-6.42, 12.17, 18.75], [4.18, 5.48, 19.41], [0.03, 2.72, 19.47], [2.14, 5.46, 6.76], [2.14, 8.19, 7.16], [0.0, 9.53, 7.69], [0.0, 6.85, 7.68], [-2.14, 4.15, 9.21], [2.14, 6.77, 9.21], [-0.0, 5.46, 9.83], [0.0, 8.19, 10.06], [2.14, 5.46, 11.57], [2.14, 8.19, 11.75], [0.0, 9.54, 12.44], [0.0, 6.84, 12.44], [-2.14, 4.11, 13.93], [2.14, 6.81, 13.93], [0.0, 5.45, 14.58], [-0.0, 8.19, 14.78], [2.15, 5.44, 16.3], [2.14, 8.17, 16.46], [-0.01, 9.54, 17.14], [0.0, 6.83, 17.13], [-2.15, 4.1, 18.65], [2.12, 6.81, 18.66], [-0.04, 5.45, 19.28], [0.0, 8.18, 19.47], [-6.11, 13.13, 31.71], [0.2, 2.44, 30.27], [1.61, 4.23, 28.84], [-6.12, 13.01, 26.09], [0.21, 2.35, 24.79], [-7.62, 11.12, 23.33], [-6.19, 12.92, 22.1], [3.07, 6.11, 31.71], [0.81, 6.34, 30.27], [-2.06, 2.67, 28.84], [3.05, 6.05, 26.05], [0.79, 6.26, 24.81], [1.62, 4.15, 23.31], [3.03, 5.88, 21.94], [0.01, 8.45, 31.71], [-2.25, 8.68, 30.27], [-0.84, 10.47, 28.84], [-0.05, 8.33, 26.15], [-2.31, 8.55, 24.88], [-1.53, 6.42, 23.38], [-0.08, 8.23, 22.31], [-0.6, 4.55, 31.71], [-2.86, 4.78, 30.27], [-1.45, 6.57, 28.84], [-0.64, 4.46, 26.03], [-2.93, 4.63, 24.83], [2.27, 8.02, 23.29], [-0.61, 4.39, 21.99], [-3.05, 10.79, 31.71], [-5.31, 11.02, 30.27], [-3.89, 12.81, 28.84], [-3.1, 10.67, 26.1], [-5.37, 10.86, 24.84], [-4.53, 8.75, 23.34], [-3.23, 10.6, 22.01], [-3.66, 6.89, 31.71], [-1.64, 12.58, 30.27], [-4.51, 8.91, 28.84], [-3.71, 6.75, 26.11], [-1.69, 12.47, 24.87], [-0.96, 10.37, 23.36], [-3.76, 6.58, 22.04], [-6.72, 9.23, 31.71], [-4.7, 14.92, 30.27], [-7.56, 11.25, 28.84], [-6.77, 9.12, 26.14], [-4.74, 14.81, 24.85], [-3.94, 12.68, 23.4], [-6.82, 8.99, 22.12]], "largest_force_eV_per_A": 0.027}, "run_times": ["structure search with the learned potential PET-MAD and D3 (145 atoms): 238 s on 16 vCPUs (AMD EPYC).", "r²SCAN+rVV10 relaxation of a slab in our DFT code, 5 runs (49 to 145 atoms): 118 to 1,415 s each on 16 vCPUs (AMD EPYC, Intel Xeon).", "r²SCAN+rVV10 single point of a slab in our DFT code, 2 runs (145 atoms): 398 to 745 s each on 60 vCPUs (AMD EPYC).", "r²SCAN+rVV10 single point of a slab in our DFT code, 3 runs (49 to 96 atoms): 104 to 215 s each on 16 vCPUs (AMD EPYC, Intel Xeon)."]}